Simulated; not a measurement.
{"material": "amorphous SiO₂/largely crystalline HfO₂ with an oxide layer of 50% Mg and 50% Zr", "family": "dipole layers between amorphous silica and largely crystalline hafnia", "design": {"dopant": "Zr", "codopant": "Mg", "share": 50}, "added_cations_1e14_per_cm2": {"Mg": 3.63, "Zr": 3.63}, "method": "Learned potentials made this structure. NEP89 quenched the two films, and PET-MAD relaxed them, and then, with every mass set to 25 u, melted the middle of the stack at 5000 K, held it at 3200 K for 4.5 ps, cooled it to 1400 K in 9 ps and then to 100 K, and relaxed it. r²SCAN at 500 eV (PAW, Γ point, dipole correction) then relaxed it for up to 12 steps, towards 0.12 eV/Å. Atoms tagged 0 stayed where the potentials put them, and those tagged 2 moved as one body. The undoped stacks' and crystalline oxides' values were calculated beforehand in the DFT code, with the same PAW files. A threshold shift is the vacuum step of a blank, which is the same stack with a layer of HfO₂, less this stack's.", "check_against_measurements": "This method missed its check: for six elements, differences between mean shifts were 0.32 V off, where 0.25 was allowed and predicting no change gives 0.44. That supports a large change's direction, and not its size. The other quantities are unchecked. No measured shift was compared for Zr.", "limits": "There is no silicon channel, gate metal or fixed charge, and the layer was put at the interface by hand. The potentials have no explicit long-range electrostatics. PET-MAD's energies favour large dipoles more than r²SCAN's do, so it probably exaggerates differences between layers. The slab's free faces can set its gap. The melt's height is fixed by an assumed volume for each oxide, which the added thickness mostly repeats.", "note": "This is one small glass. Its step scatters from glass to glass by 0.6 to 1.2 V, depending on the layer, so only the mean of many is a prediction. A state's shares are as the DFT code divides it among the atoms, and another division would give other shares.", "zero_of_the_shifts": "The blank only adds HfO₂ to HfO₂, which should shift nothing, yet its vacuum step lies 0.26 ± 0.05 V from that of the stack with no layer, for an unknown cause. So the zero of these shifts is unsure by about that much, and those from the blank were mostly more negative than the measured ones. This layer's mean shift is negative from the blank and positive from the stack with no layer, so the calculation doesn't show which way it moves a threshold.", "threshold_shift_of_all_cells_V": {"mean": -0.186, "standard_error": 0.068, "cells": 127, "mean_from_the_stack_with_no_layer": 0.075}, "r2SCAN": {"vacuum_step_hafnia_less_silica_eV": -1.107, "slab_gap_eV": 4.271, "highest_filled_state_shares": {"O": 0.95, "Si": 0.02, "Hf": 0.01, "Mg": 0.01, "Zr": 0.02}, "lowest_empty_state_shares": {"O": 0.33, "Si": 0.01, "Hf": 0.1, "Mg": 0.0, "Zr": 0.56}, "threshold_shift_V": -0.464, "largest_force_left_eV_per_angstrom": 0.595, "dopants": {"Mg": {"effective_coordination_number": 4.05, "oxygen_bond_angstrom": 1.991, "share_of_its_oxygens_on_Si": 0.8, "share_of_its_oxygens_on_Hf": 0.4}, "Zr": {"effective_coordination_number": 5.6, "oxygen_bond_angstrom": 2.098, "share_of_its_oxygens_on_Si": 0.32, "share_of_its_oxygens_on_Hf": 0.73}}, "Si_O_Si_bridges": 37, "oxygens_on_one_Si": 22, "O_O_bonds": 0}, "structure_from_the_learned_potentials": {"cell_angstrom": [10.5, 10.5, 29.0], "elements": "O Si Si O O Si Si O O Si O O O O O O Si Si O O O O O Si O O O O O Si O O Si Si Si O O O O O Si O Si O O Si O Si O O O O O O Si Si Si O Si O Si O O O O O Si Si Si O O O O O O O Hf O O Hf Hf O Hf O Hf O O Hf O O O Hf O O Hf O Hf O O Hf O O O O Hf O O O Hf Hf O O O Hf O Hf O Hf O O O Hf O Hf O Hf O O O Hf O O Hf O O Hf O Hf O O O Hf O O Mg Mg O O O Zr Zr O Zr O Mg Zr O O O Mg O O O O", "tags": "01110110100100100000110011110000010110001101001101000110001101001101100012212112121121211212222111121122221221122221211121122112121112212211212211111111111111111111", "positions_angstrom": [[3.617, 1.126, 7.514], [1.385, 1.232, 10.784], [9.248, 1.589, 11.952], [8.707, 0.992, 10.543], [2.63, 7.328, 5.688], [7.065, 3.724, 11.711], [9.885, 4.325, 15.997], [6.095, 4.151, 5.925], [9.266, 9.56, 19.76], [1.507, 3.139, 6.31], [9.418, 0.23, 6.142], [4.647, 8.352, 11.302], [2.141, 4.634, 6.071], [0.182, 6.115, 6.133], [6.31, 3.133, 10.339], [10.441, 2.784, 5.978], [6.279, 2.517, 6.115], [1.749, 6.162, 6.464], [7.219, 9.412, 6.993], [8.988, 1.961, 8.064], [1.596, 10.435, 11.718], [9.316, 0.387, 13.05], [2.459, 2.173, 5.414], [8.832, 9.543, 7.094], [6.217, 4.264, 12.909], [6.115, 6.268, 10.587], [8.957, 7.308, 11.118], [2.268, 5.64, 13.703], [9.32, 8.074, 6.698], [2.61, 7.685, 8.783], [4.846, 8.746, 6.454], [6.202, 2.205, 7.714], [6.778, 5.261, 6.915], [9.145, 0.149, 14.67], [9.443, 6.507, 7.069], [0.585, 0.912, 9.421], [5.394, 1.912, 15.489], [1.699, 2.822, 7.905], [9.465, 6.393, 8.701], [7.808, 2.2, 5.663], [0.767, 6.149, 13.724], [8.242, 4.862, 11.272], [3.26, 8.761, 6.231], [3.08, 8.476, 13.499], [5.09, 1.649, 5.398], [9.194, 1.832, 6.44], [2.76, 1.833, 10.114], [4.637, 8.461, 12.909], [9.324, 9.931, 8.593], [8.115, 2.624, 12.365], [3.969, 6.852, 9.097], [2.619, 8.9, 7.709], [6.53, 4.688, 8.415], [1.719, 8.116, 10.03], [4.544, 3.146, 16.083], [3.077, 2.262, 8.541], [6.088, 8.315, 7.361], [6.265, 6.781, 6.87], [8.951, 6.089, 12.15], [0.294, 2.131, 11.674], [3.602, 1.123, 5.883], [1.935, 4.437, 18.219], [8.343, 5.433, 6.57], [1.749, 6.509, 8.071], [8.344, 1.282, 15.432], [0.436, 7.753, 13.976], [5.746, 3.326, 8.792], [9.511, 0.909, 9.173], [5.177, 7.398, 10.078], [5.972, 8.356, 8.993], [3.092, 10.142, 5.381], [4.138, 3.494, 8.642], [2.563, 0.704, 14.225], [0.28, 7.895, 21.596], [0.328, 9.646, 23.551], [5.242, 7.17, 13.7], [1.694, 9.645, 22.076], [9.352, 0.529, 17.733], [7.607, 6.367, 16.058], [6.943, 2.638, 22.094], [2.702, 6.371, 18.251], [5.532, 0.893, 21.606], [5.565, 1.07, 19.542], [1.475, 0.983, 17.809], [9.535, 4.389, 23.186], [1.346, 7.934, 17.872], [8.387, 9.642, 23.616], [0.191, 4.43, 19.361], [6.797, 2.601, 20.028], [8.055, 4.388, 21.808], [3.628, 9.666, 16.274], [6.943, 6.139, 22.094], [3.13, 9.643, 23.61], [8.389, 6.142, 23.616], [1.694, 2.644, 22.073], [6.454, 9.657, 19.899], [5.456, 7.68, 19.551], [9.834, 5.064, 17.475], [1.389, 2.576, 19.927], [6.946, 9.64, 22.09], [1.358, 9.71, 19.845], [3.311, 6.609, 16.394], [5.573, 2.638, 23.566], [5.528, 4.388, 21.608], [1.693, 6.145, 22.076], [2.809, 7.895, 21.792], [1.434, 6.275, 19.94], [8.058, 7.89, 21.802], [9.533, 7.891, 23.186], [5.658, 4.221, 19.429], [6.755, 6.063, 19.942], [5.529, 7.884, 21.607], [8.388, 2.638, 23.619], [9.535, 0.892, 23.185], [5.574, 6.136, 23.567], [4.365, 0.31, 14.899], [0.278, 4.393, 21.594], [1.481, 9.65, 13.488], [3.889, 0.641, 18.578], [8.383, 9.24, 14.962], [0.33, 2.644, 23.552], [2.872, 2.547, 18.42], [6.848, 0.884, 17.922], [4.276, 4.392, 23.188], [5.573, 9.64, 23.557], [3.905, 6.098, 14.659], [3.703, 8.268, 18.906], [2.812, 0.892, 21.79], [4.388, 5.87, 19.208], [4.276, 7.891, 23.188], [4.228, 2.746, 19.918], [8.366, 3.898, 15.632], [0.054, 0.91, 19.366], [2.808, 4.397, 21.792], [0.329, 6.142, 23.552], [7.952, 9.601, 18.27], [0.282, 0.898, 21.594], [4.278, 0.891, 23.186], [10.492, 5.57, 15.092], [7.2, 4.24, 18.042], [8.06, 0.891, 21.799], [0.032, 7.909, 19.439], [3.131, 2.643, 23.603], [3.131, 6.145, 23.607], [10.394, 7.676, 9.881], [7.815, 6.114, 9.786], [0.118, 2.931, 16.138], [3.005, 2.591, 16.222], [9.202, 7.986, 17.54], [2.587, 9.652, 17.958], [7.985, 6.106, 18.1], [0.003, 5.609, 12.42], [8.292, 2.278, 17.175], [9.553, 2.752, 18.933], [7.029, 4.968, 14.538], [9.034, 7.448, 15.322], [4.737, 3.445, 17.674], [8.308, 6.368, 13.609], [9.436, 6.164, 19.616], [1.354, 1.526, 15.744], [0.246, 10.443, 15.047], [5.288, 9.837, 13.47], [4.927, 4.501, 15.27], [6.718, 7.896, 18.056]]}, "structure_after_r2SCAN": {"cell_angstrom": [10.5, 10.5, 29.0], "elements": "O Si Si O O Si Si O O Si O O O O O O Si Si O O O O O Si O O O O O Si O O Si Si Si O O O O O Si O Si O O Si O Si O O O O O O Si Si Si O Si O Si O O O O O Si Si Si O O O O O O O Hf O O Hf Hf O Hf O Hf O O Hf O O O Hf O O Hf O Hf O O Hf O O O O Hf O O O Hf Hf O O O Hf O Hf O Hf O O O Hf O Hf O Hf O O O Hf O O Hf O O Hf O Hf O O O Hf O O Mg Mg O O O Zr Zr O Zr O Mg Zr O O O Mg O O O O", "tags": "01110110100100100000110011110000010110001101001101000110001101001101100012212112121121211212222111121122221221122221211121122112121112212211212211111111111111111111", "positions_angstrom": [[3.617, 1.126, 7.514], [1.381, 1.255, 10.771], [9.245, 1.552, 11.987], [8.689, 1.027, 10.551], [2.63, 7.328, 5.688], [7.094, 3.71, 11.715], [10.602, 4.055, 15.831], [6.095, 4.151, 5.925], [10.002, 9.196, 19.604], [1.507, 3.139, 6.31], [9.418, 0.23, 6.142], [4.714, 8.225, 11.275], [2.141, 4.634, 6.071], [0.182, 6.115, 6.133], [6.308, 3.141, 10.361], [10.441, 2.784, 5.978], [6.279, 2.517, 6.115], [1.749, 6.162, 6.464], [7.219, 9.412, 6.993], [8.988, 1.961, 8.064], [1.671, 10.429, 11.618], [9.371, 0.298, 13.002], [2.459, 2.173, 5.414], [8.832, 9.543, 7.094], [6.229, 4.314, 12.933], [6.161, 6.191, 10.526], [9.14, 7.154, 11.169], [2.814, 5.399, 13.29], [9.32, 8.074, 6.698], [2.61, 7.685, 8.783], [4.846, 8.746, 6.454], [6.202, 2.205, 7.714], [6.778, 5.261, 6.915], [9.535, -0.057, 14.593], [9.443, 6.507, 7.069], [0.568, 0.942, 9.417], [6.01, 1.417, 15.135], [1.699, 2.822, 7.905], [9.465, 6.393, 8.701], [7.808, 2.2, 5.663], [1.307, 5.914, 13.472], [8.352, 4.749, 11.278], [3.26, 8.761, 6.231], [3.577, 8.607, 13.552], [5.09, 1.649, 5.398], [9.194, 1.832, 6.44], [2.754, 1.867, 10.11], [5.028, 8.227, 12.856], [9.324, 9.931, 8.593], [8.081, 2.583, 12.448], [3.969, 6.852, 9.097], [2.619, 8.9, 7.709], [6.53, 4.688, 8.415], [1.756, 8.099, 10.057], [5.365, 2.605, 16.0], [3.077, 2.262, 8.541], [6.088, 8.315, 7.361], [6.265, 6.781, 6.87], [9.285, 5.878, 12.116], [0.281, 2.12, 11.688], [3.602, 1.123, 5.883], [2.713, 4.054, 18.047], [8.343, 5.433, 6.57], [1.749, 6.509, 8.071], [8.872, 1.066, 15.468], [0.945, 7.516, 13.747], [5.746, 3.326, 8.792], [9.496, 0.913, 9.181], [5.218, 7.33, 10.028], [5.972, 8.356, 8.993], [3.092, 10.142, 5.381], [4.138, 3.494, 8.642], [2.989, 0.594, 13.998], [1.006, 7.554, 21.414], [1.055, 9.305, 23.368], [5.514, 6.837, 13.524], [2.421, 9.304, 21.894], [10.025, 0.249, 17.64], [8.309, 6.034, 16.01], [7.669, 2.297, 21.912], [3.454, 5.99, 17.825], [6.258, 0.552, 21.424], [6.251, 0.753, 19.35], [2.14, 0.649, 17.639], [10.261, 4.048, 23.004], [2.075, 7.564, 17.623], [9.113, 9.301, 23.434], [0.983, 4.121, 19.184], [7.535, 2.252, 19.847], [8.781, 4.047, 21.625], [4.186, 9.496, 16.11], [7.669, 5.798, 21.912], [3.856, 9.302, 23.428], [9.115, 5.801, 23.434], [2.42, 2.303, 21.891], [7.155, 9.315, 19.732], [6.156, 7.325, 19.352], [10.596, 4.759, 17.328], [2.108, 2.227, 19.765], [7.673, 9.299, 21.907], [2.079, 9.336, 19.669], [3.926, 5.893, 15.916], [6.299, 2.297, 23.384], [6.254, 4.046, 21.426], [2.419, 5.804, 21.893], [3.535, 7.554, 21.61], [2.216, 5.933, 19.699], [8.784, 7.549, 21.62], [10.259, 7.55, 23.004], [6.357, 3.87, 19.274], [7.447, 5.727, 19.792], [6.255, 7.543, 21.425], [9.114, 2.297, 23.437], [10.262, 0.55, 23.002], [6.3, 5.795, 23.384], [4.795, -0.023, 14.564], [1.004, 4.052, 21.412], [1.868, 9.527, 13.313], [4.496, 0.223, 18.618], [8.916, 8.974, 14.955], [1.057, 2.303, 23.369], [3.591, 2.152, 18.283], [7.534, 0.498, 17.785], [5.002, 4.051, 23.006], [6.299, 9.299, 23.375], [4.614, 5.28, 14.17], [4.456, 7.833, 18.537], [3.538, 0.551, 21.608], [5.184, 5.475, 18.75], [5.003, 7.55, 23.006], [4.902, 2.461, 19.81], [9.083, 3.582, 15.55], [0.759, 0.58, 19.215], [3.534, 4.056, 21.61], [1.055, 5.801, 23.37], [8.666, 9.272, 18.138], [1.009, 0.557, 21.412], [5.004, 0.55, 23.004], [11.109, 5.336, 14.889], [7.937, 3.921, 17.924], [8.786, 0.55, 21.617], [0.8, 7.549, 19.249], [3.857, 2.302, 23.42], [3.857, 5.804, 23.425], [10.453, 7.638, 9.868], [7.906, 6.09, 9.859], [0.967, 2.754, 15.858], [3.769, 2.234, 16.144], [9.943, 7.659, 17.385], [3.262, 9.304, 17.82], [8.721, 5.783, 18.008], [0.362, 5.415, 12.232], [8.908, 2.019, 17.211], [10.293, 2.45, 18.808], [7.655, 4.591, 14.628], [9.661, 7.18, 15.245], [5.723, 2.591, 17.603], [8.744, 6.046, 13.614], [10.179, 5.837, 19.492], [1.997, 1.238, 15.618], [0.67, 10.272, 14.804], [5.957, 9.47, 13.322], [5.796, 4.04, 15.4], [7.468, 7.555, 17.928]]}, "run_times": ["melt and quench of 2 cells with the learned potential PET-MAD, 64 runs (164 atoms): 2,145 to 4,724 s each on 4 vCPUs (AMD EPYC, Intel Xeon).", "r²SCAN relaxation, 127 runs (164 atoms): 98 to 1,416 s each on 16 vCPUs (AMD EPYC, Intel Xeon).", "HSE06 single point, 4 runs (164 atoms): 370 to 740 s each on 16 vCPUs (AMD EPYC, Intel Xeon)."]}